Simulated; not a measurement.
{"formula": "ErMoO4Cl", "space_group": "C2/m", "property": "Bader charges", "method": {"name": "r²SCAN, with Bader's analysis of the density", "program": "our DFT code", "known_error": "In our tests on ten compounds of lanthanides with 4f in the core, our DFT code's charge on the lanthanide was 0.03 to 0.08 e higher than VASP's, and no other element's differed by more."}, "notes": ["Sites are numbered by element in the order of the structure's list, and are given only where an element's atoms differ by 0.05 e or more.", "A Bader charge is not an oxidation state: in a salt it's usually smaller, and in an alloy it also counts how the atoms share the space.", "Our own script averages the atoms' charges, and gives any maximum of the density on a bond between two like atoms of a non-metal or metalloid to those atoms.", "The remaining notes are on the crystal's structure and ground state.", "Er is calculated as trivalent, with its 4f electrons held in the core, so their moment and levels are left out. Its PAW file is pslibrary's, regenerated with an added f projector that was set by agreement with VASP.", "The gap in r²SCAN is usually too narrow, but the 4f levels that are left out, above all Pr's and Tb's, can really lie inside a wide gap, and make the real one narrower still."], "values": {"mean_charges_e": {"Er": 2.27, "Mo": 2.77, "O": -1.08, "Cl": -0.74}, "charges_of_unlike_sites_e": {"O1": -1.02, "O2": -1.05, "O3": -1.12}, "mean_basin_volumes_Å3": {"Er": 12.7, "Mo": 10.9, "O": 15.7, "Cl": 30.1}}, "structure": {"cell": {"a": 10.157, "b": 7.162, "c": 6.785, "beta": 107.41}, "sites": [["Er", "4i", 0.2229, 0, 0.1105], ["Mo", "4i", 0.3626, 0, 0.7314], ["O", "4i", 0.2954, 0, 0.4636], ["O", "4i", 0.4569, 0, 0.1989], ["O", "8j", 0.2006, 0.309, 0.1534], ["Cl", "4i", 0.0093, 0, 0.7645]], "relaxed_in": "r²SCAN", "starting_structure": "a calculated one from the Materials Project"}, "ground_state": {"method": "r²SCAN", "program": "our DFT code", "energy_above_hull_meV_per_atom": 0, "magnetic_order_without_4f_moments": "none"}, "run_times": {"this_property": ["Our DFT code, r²SCAN single point with Bader charges (14 atoms, 180 k-points): 10 s on 16 vCPUs (AMD EPYC)."]}}